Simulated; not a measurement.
{"formula": "Ni3PtN", "space_group": "Pm-3m", "property": "orbital make-up of the electronic states", "method": {"name": "r²SCAN, with Löwdin's projections of the states", "program": "our DFT code", "known_error": "In our tests on 61 crystals, our DFT code and VASP agreed within 0.05 eV on a centre and 1 point on a share nine times in ten, but another choice of orbitals often changes a share by 10 to 60% of itself, and typically moves a centre by 0.1 eV, or by 0.3 for an early metal's d and 0.7 for a metal's p."}, "notes": ["Our DFT code projects the states on free atoms' orbitals, made orthogonal by Löwdin's method, and our own script averages over energy, so counts and shares are approximate.", "A shell's centre is the mean energy of the middle 80% of its filled states, over all its element's atoms, and its marks are the means around their 10% and 90% points. Its count includes its share of the bonds, so a formally empty shell has one too.", "What a shell has below the lowest energy that is counted, as in the 2s bands of N, O and F, is left out, so its count can be short.", "Energies are from the Fermi level, and states are counted down to −12 eV. A shell may have gaps between its marks, so its centre is a mean and needn't be a level. Weight in a distant band can pull a mark far out, and the centre too.", "Densities of states are of both spins, and are converged to about 5%, except beside narrow peaks and in dips. Those at the Fermi level are averaged over about 0.1 eV, so beside a steep edge they take in its tail.", "The rest of the states lies in shells that aren't named, such as most elements' outer s, or in no orbital, as between the atoms. Most metals' empty p shells aren't projected on, so their neighbours' counts and shares take in part of that weight.", "These states are calculated without spin–orbit coupling, which would split Pt 5d."], "caution": "The crystal's structure or ground state is in some doubt; see the notes after the results.", "values": {"filled_shells": {"Ni 3d": {"electrons_per_atom": 8.6, "centre_eV": -1.92, "lower_mark_eV": -4.6, "upper_mark_eV": -0.4}, "Pt 5d": {"electrons_per_atom": 9.2, "centre_eV": -2.88, "lower_mark_eV": -4.7, "upper_mark_eV": -0.7}, "N 2p": {"electrons_per_atom": 4.3, "centre_eV": -6.39, "lower_mark_eV": -8.0, "upper_mark_eV": -2.0}}, "states_at_the_fermi_level_per_eV_per_atom": 1.09, "mean_states_per_eV_per_atom_in_ranges_from_the_fermi_level": {"−1.5 to 0 eV": 1.96, "−0.3 to 0 eV": 1.64, "0 to 0.3 eV": 0.66, "0 to 1.5 eV": 0.4}, "shares_at_the_fermi_level_percent": {"Ni 3d": 72, "Pt 5d": 11, "N 2p": 8, "the rest": 9}, "states_at_the_fermi_level_per_eV_per_atom_of_its_element": {"Ni 3d": 1.31, "Pt 5d": 0.6, "N 2p": 0.42}}, "structure": {"cell": {"a": 3.772}, "sites": [["Ni", "3c", 0, 0.5, 0.5], ["Pt", "1a", 0, 0, 0], ["N", "1b", 0.5, 0.5, 0.5]], "relaxed_in": "r²SCAN", "starting_structure": "a calculated one from the Alexandria database"}, "ground_state": {"method": "r²SCAN", "program": "our DFT code", "energy_above_hull_meV_per_atom": 42, "magnetic_order": "ferromagnetic"}, "notes_on_the_results": {"notes": ["Within 1.5 eV of the Fermi level the density of states, per eV and atom and averaged over about 0.1 eV, is highest (2.63) at −0.75 eV. It stays above half of that from −1.63 to −0.43 eV, which reaches beyond those 1.5 eV. Within 1.5 eV of the Fermi level it is lowest (0.14) at +1.40 eV.", "The remaining notes are on the crystal's structure and ground state.", "DFT often gives a metal weak moments that the real one lacks, so this one's may not be real."]}, "run_times": {"this_property": ["Our DFT code, r²SCAN single point with density of states (5 atoms, 10×10×10 k-mesh, 17×17×17 k-mesh for the density of states, spin-polarised): 32 s on 4 vCPUs (AMD EPYC)."]}}